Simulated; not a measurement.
{"formula": "K3ThU2O9", "space_group": "P3m1", "property": "band gap", "method": {"name": "HSE06, without phonons or spin–orbit coupling", "program": "dft", "known_error": "We have no test on such magnets, and in our tests on four magnetic dioxides of actinides HSE06 missed the measured gap by 0.3 eV on average."}, "notes": ["The least direct gap is taken within one spin.", "Spin–orbit coupling, which is left out, splits a partly filled f shell, and may change this gap markedly.", "The remaining notes are on the crystal's structure and ground state.", "The ground state's moments on uranium are the spins alone, without the orbital moments that spin–orbit coupling brings. The real moments on uranium, and their order, may be quite different, or they may vanish.", "r²SCAN+U can choose the wrong magnetic order, or give one to a crystal that really has none.", "With a U, an order of the f orbitals can distort a crystal far more than it really does."], "caution": "The crystal's structure or ground state is in some doubt; see the notes after the results.", "values": {"band_gap_eV": 2.81, "gap_type": "between opposite spins", "valence_top_at": "K", "conduction_bottom_at": "A", "least_direct_gap_eV": 2.84, "least_direct_gap_at": "A", "band_gap_with_spin_orbit_eV": null, "sizes_of_the_largest_moments_within_atomic_spheres_μB": {"U": 0.87}}, "structure": {"cell": {"a": 6.169, "c": 7.564}, "sites": [["K", "1a", 0, 0, 0], ["K", "1b", "1/3", "2/3", 0.3276], ["K", "1c", "2/3", "1/3", 0.6637], ["Th", "1a", 0, 0, 0.4963], ["U", "1b", "1/3", "2/3", 0.8355], ["U", "1c", "2/3", "1/3", 0.1613], ["O", "3d", 0.1756, 0.8244, 0.678], ["O", "3d", 0.4961, 0.5039, 0.9941], ["O", "3d", 0.8273, 0.1727, 0.3217]], "relaxed_in": "r²SCAN+U (U = 1 eV on uranium)", "starting_structure": "a calculated one from the Alexandria database"}, "ground_state": {"method": "r²SCAN+U", "program": "dft", "energy_above_hull_meV_per_atom": 52, "band_gap_eV": 1.37, "band_gap_with_spin_orbit_eV": 1.11, "magnetic_order": "ferromagnetic", "kind_of_order_is_decided_in_this_method": false}, "notes_on_the_results": {"notes": ["The valence top is in the majority spin, and the conduction bottom in the other.", "HSE06 with spin–orbit coupling isn't set up here for magnets. The change that the coupling makes in r²SCAN+U would leave a gap of 2.55 eV, but what it does to this partly filled shell there needn't hold in HSE06.", "The remaining notes are on the crystal's structure and ground state.", "The crystal's structure is within 0.1 Å of space group P-3m1.", "The crystal's relaxation began in space group P-3m1 with 15 atoms in the primitive cell, and didn't keep that symmetry.", "The magnetic order is undecided, since the lowest states are too close to rank with confidence."]}, "run_times": {"this_property": ["HSE06 single point with band energies, 2 runs (15 atoms, 36 k-points, bands at 4 k-points, spin-polarised): 2.6 to 4.0 min each on 16 vCPUs (Intel Xeon).", "PBEsol+U single point, 2 runs (15 atoms, 18 k-points, spin-polarised): 33 to 34 s each on 4 vCPUs (Intel Xeon).", "PBEsol+U search for the lowest filling of the orbitals (15 atoms, 18 k-points, spin-polarised, light settings): 3.2 min on 4 vCPUs (Intel Xeon).", "Together these used 2.1 vCPU-hours."]}}